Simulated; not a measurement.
{"formula": "Rb3Cl2F", "space_group": "Immm", "property": "relaxed structure and formation energy", "method": {"name": "r²SCAN+rVV10", "program": "dft"}, "notes": ["A learned potential took the relaxation's first steps, and DFT finished it. No distortion of lower symmetry was looked for, except any that an order of spins or orbitals brings, so the crystal may be unstable against one.", "The hull is built from a list of measured and predicted phases of these elements, in the same method. Most of those were relaxed by a learned potential and then loosely by DFT, which in a few left the potential's cell as it was.", "A label such as Rb1 counts that element's sites, in the structure's order.", "The formation energy is relative to bcc Rb, Cl₂ molecules and F₂ molecules.", "The gap of a halide in r²SCAN+rVV10 is typically 25 to 35% too narrow, by our tests."], "structure": {"cell": {"a": 4.33, "b": 6.325, "c": 13.302}, "sites": [["Rb", "2a", 0, 0, 0], ["Rb", "4i", 0, 0, 0.3592], ["Cl", "4j", 0.5, 0, 0.1747], ["F", "2d", 0.5, 0, 0.5]], "relaxed_in": "r²SCAN+rVV10", "before_relaxation": {"source": "a calculated one from the Alexandria database", "space_group": "Immm", "cell": {"a": 4.407, "b": 6.495, "c": 13.649}, "sites": [["Rb", "2a", 0, 0, 0], ["Rb", "4i", 0, 0, 0.3574], ["Cl", "4j", 0.5, 0, 0.1721], ["F", "2d", 0.5, 0, 0.5]]}}, "values": {"formation_energy_eV_per_atom": -2.445, "energy_above_hull_meV_per_atom": 49, "cohesive_energy_eV_per_atom": 3.44, "band_gap_eV": 5.45, "gap_is_direct": true, "least_direct_gap_eV": 5.45, "density_g_per_cm3": 3.16, "volume_Å3_per_atom": 30.36, "magnetic_order": "none", "dimensions_of_bonding": 3, "is_polar": false, "nearest_neighbours_Å": {"Rb–F": 2.86, "Rb–Cl": 3.18}, "neighbours": {"Rb1": "2 F at 3.16 Å and 4 Cl at 3.18 Å [RbF₂Cl₄ octahedron, angles 86 to 94°]", "Rb2": "2 F at 2.86 Å (98° apart) and 4 Cl (2 at 3.19 and 2 at 3.27 Å) [RbF₂Cl₄ octahedron, angles 83 to 98°]", "Cl": "6 Rb (2 at 3.18, 2 at 3.19 and 2 at 3.27 Å)", "F": "6 Rb (4 at 2.86 and 2 at 3.16 Å)"}, "shortest_distances_of_other_pairs_Å": {"Rb–Rb": 3.74}, "lowest_mixture_of_other_formulas": [{"formula": "RbCl", "space_group": "Pm-3m", "share_of_atoms": 0.667, "formation_energy_eV_per_atom": -2.282, "structure_is_from": "the Materials Project"}, {"formula": "RbF", "space_group": "Fm-3m", "share_of_atoms": 0.333, "formation_energy_eV_per_atom": -2.916, "structure_is_from": "the Materials Project"}], "energy_above_that_mixture_meV_per_atom": 49}, "notes_on_the_results": {"notes": ["The RbCl in the mixture lies 5 meV per atom below its usual form, which is in space group Fm-3m (COD 9009736).", "Another structure of this formula, one from Alexandria in space group C2/c, lies 1 meV per atom below the crystal, which counts as a tie, and has nearly the same volume.", "No moments survive from a start with parallel spins.", "The band gap is direct, at Γ."], "on_the_method": {"known_error": "On compounds with a large volume per atom in our tests, it missed measured formation enthalpies by 0.06 eV per atom and volumes by 1.7% on average. Its competing phases and elements may have used any of our builds. Put on one zero, their energies agreed within 0.13 meV per atom in nine of ten, but about one magnetic run in fifty ended in another state."}}, "run_times": {"relaxation_and_ground_state": ["The learned potential PET-MAD, first guess at the structure, which DFT may not use (6 atoms): 18 s on 4 vCPUs (AMD EPYC).", "r²SCAN+rVV10 single point, 2 runs (6 atoms): 11 s (48 k-points, spin-polarised) and 11 s (192 k-points) on 4 vCPUs (Intel Xeon).", "r²SCAN+rVV10 relaxation (6 atoms, 48 k-points, 5 steps): 11 s on 4 vCPUs (AMD EPYC).", "r²SCAN+rVV10 single point with band energies, 2 runs (6 atoms, 48 k-points): 10 s (bands at 4 k-points) and 14 s (bands at 78 k-points) on 4 vCPUs (Intel Xeon).", "Together these used 5.0 vCPU-minutes."]}}